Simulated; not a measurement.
{"material": "amorphous SiO₂/largely crystalline HfO₂ with an oxide layer of 75% Ti and 25% C", "family": "dipole layers between amorphous silica and largely crystalline hafnia", "design": {"dopant": "Ti", "codopant": "C", "share": 25}, "added_cations_1e14_per_cm2": {"C": 1.81, "Ti": 5.44}, "method": "Learned potentials made this structure. NEP89 quenched the two films, and PET-MAD relaxed them, and then, with every mass set to 25 u, melted the middle of the stack at 5000 K, held it at 3200 K for 4.5 ps, cooled it to 1400 K in 9 ps and then to 100 K, and relaxed it. r²SCAN at 500 eV (PAW, Γ point, dipole correction) then relaxed it for up to 12 steps, towards 0.12 eV/Å. Atoms tagged 0 stayed where the potentials put them, and those tagged 2 moved as one body. The undoped stacks' and crystalline oxides' values were calculated beforehand in the DFT code, with the same PAW files. A threshold shift is the vacuum step of a blank, which is the same stack with a layer of HfO₂, less this stack's. In trials with C alone, no chain of bonds joined the silica to the hafnia in 12 of 16 cells. The shift of such a cell is that of two separate faces with the oxide between them, and not of a bonded gate stack. About half of the carbon was free CO₂.", "check_against_measurements": "This method missed its check: for six elements, differences between mean shifts were 0.32 V off, where 0.25 was allowed and predicting no change gives 0.44. That supports a large change's direction, and not its size. The other quantities are unchecked. No measured shift was compared for C. Measured with Ti alone, in other stacks: about +0.25 V for 1 nm of its oxide (Maeng et al., Applied Physics Letters 96, 082905, 2010).", "limits": "There is no silicon channel, gate metal or fixed charge, and the layer was put at the interface by hand. The potentials have no explicit long-range electrostatics. PET-MAD's energies favour large dipoles more than r²SCAN's do, so it probably exaggerates differences between layers. The slab's free faces can set its gap. The melt's height is fixed by an assumed volume for each oxide, which the added thickness mostly repeats.", "note": "This is one small glass. Its step scatters from glass to glass by 0.6 to 1.2 V, depending on the layer, so only the mean of many is a prediction. A state's shares are as the DFT code divides it among the atoms, and another division would give other shares.", "zero_of_the_shifts": "The blank only adds HfO₂ to HfO₂, which should shift nothing, yet its vacuum step lies 0.26 ± 0.05 V from that of the stack with no layer, for an unknown cause. So the zero of these shifts is unsure by about that much, and those from the blank were mostly more negative than the measured ones. This layer's mean shift is negative from the blank and positive from the stack with no layer, so the calculation doesn't show which way it moves a threshold.", "threshold_shift_of_all_cells_V": {"mean": -0.143, "standard_error": 0.059, "cells": 124, "mean_from_the_stack_with_no_layer": 0.131}, "r2SCAN": {"vacuum_step_hafnia_less_silica_eV": -0.799, "slab_gap_eV": 3.271, "highest_filled_state_shares": {"O": 0.94, "Si": 0.0, "Hf": 0.05, "Ti": 0.01, "C": 0.0}, "lowest_empty_state_shares": {"O": 0.16, "Si": 0.0, "Hf": 0.02, "Ti": 0.81, "C": 0.01}, "threshold_shift_V": 0.051, "largest_force_left_eV_per_angstrom": 0.096, "dopants": {"C": {"effective_coordination_number": 2.49, "oxygen_bond_angstrom": 1.22, "share_of_its_oxygens_on_Si": 0.0, "share_of_its_oxygens_on_Hf": 0.4}, "Ti": {"effective_coordination_number": 4.06, "oxygen_bond_angstrom": 1.848, "share_of_its_oxygens_on_Si": 0.24, "share_of_its_oxygens_on_Hf": 0.52}}, "Si_O_Si_bridges": 44, "oxygens_on_one_Si": 8, "O_O_bonds": 0}, "structure_from_the_learned_potentials": {"cell_angstrom": [10.5, 10.5, 29.0], "elements": "O Si Si O Si Si O O O O O O O O Si Si O Si O O Si O Si O O O O O O O O O Si Si Si Si O Si O O O O O O O O O Si Si Si O O Si O Si Si Si O O Si O Si O O O O O O O O Si O O O O Hf O Hf Hf O O Hf O O Hf O O O O O O O O O Hf O O O O Hf Hf O Hf Hf Hf O O Hf O Hf O O Hf Hf Hf O Hf O Hf Hf O Hf O O O O O O O O O O O O Hf O O Hf O O Hf Hf O O Ti O O Ti Ti O O C O C O O Ti Ti Ti O O O O O O O O O", "tags": "001111010100100111101010100001111000001110011111100001000101111000001001212112212111211222221112121212211222212222211212111111122121111222211212111111111111111111111111", "positions_angstrom": [[3.792, 8.636, 7.51], [7.759, 6.128, 5.777], [8.686, 0.976, 8.564], [4.789, 9.382, 12.153], [10.266, 8.834, 8.606], [1.883, 9.559, 10.721], [2.529, 9.743, 5.581], [4.004, 5.25, 9.68], [0.84, 8.974, 7.384], [9.661, 7.354, 8.83], [9.82, 1.981, 7.913], [0.315, 0.647, 5.893], [0.492, 9.279, 9.963], [5.934, 2.507, 5.487], [5.158, 8.145, 8.251], [5.225, 0.412, 11.799], [7.994, 3.388, 11.638], [3.179, 1.177, 8.9], [8.142, 9.692, 15.546], [5.305, 6.587, 7.869], [0.768, 1.225, 12.451], [7.894, 6.068, 7.388], [4.682, 5.262, 11.152], [7.062, 10.428, 5.441], [6.312, 3.137, 9.544], [6.581, 5.103, 5.329], [7.075, 1.338, 7.639], [5.059, 8.904, 5.204], [7.426, 7.683, 5.368], [5.085, 8.254, 9.843], [2.664, 8.191, 11.041], [3.999, 1.436, 11.958], [7.336, 4.143, 10.376], [0.003, 4.905, 5.916], [1.467, 10.311, 6.666], [2.9, 5.617, 5.71], [6.392, 8.9, 7.509], [5.436, 4.038, 5.794], [3.896, 4.033, 11.862], [4.456, 6.671, 11.918], [5.661, 0.487, 10.246], [0.161, 3.307, 5.763], [8.515, 2.015, 5.59], [6.289, 5.21, 10.987], [1.55, 10.363, 12.061], [7.896, 1.284, 9.885], [2.948, 2.519, 9.792], [9.633, 5.458, 16.773], [6.08, 1.574, 9.114], [7.073, 1.446, 6.02], [10.377, 5.223, 7.515], [4.625, 1.343, 8.218], [3.629, 8.592, 5.874], [8.538, 4.91, 9.543], [6.535, 8.962, 5.87], [9.963, 1.967, 6.293], [4.356, 5.309, 8.134], [10.284, 1.477, 16.636], [9.2, 5.596, 5.195], [3.124, 2.672, 11.417], [2.961, 10.396, 9.86], [4.274, 8.135, 11.253], [9.088, 9.943, 8.294], [1.372, 5.433, 5.242], [4.016, 4.548, 5.123], [2.956, 5.472, 7.336], [5.168, 4.098, 7.41], [2.117, 0.875, 7.74], [9.811, 1.152, 11.78], [3.246, 7.139, 5.302], [9.157, 5.873, 8.368], [6.453, 0.932, 12.714], [4.304, 7.439, 23.877], [2.363, 0.041, 16.016], [0.807, 10.254, 23.832], [5.825, 10.328, 19.675], [4.343, 9.029, 20.272], [0.806, 3.634, 22.342], [4.307, 8.885, 22.355], [9.452, 6.56, 17.98], [6.058, 5.049, 21.86], [2.616, 5.484, 19.794], [4.165, 5.226, 16.172], [6.499, 4.522, 17.932], [4.306, 3.633, 22.344], [7.75, 6.549, 19.933], [2.044, 1.46, 18.88], [6.058, 10.298, 21.87], [0.805, 4.999, 23.817], [7.804, 10.253, 23.831], [7.808, 5.0, 23.817], [2.556, 5.047, 21.861], [7.845, 3.919, 20.161], [9.569, 4.132, 17.882], [2.734, 10.187, 19.786], [7.804, 2.195, 23.873], [1.626, 2.551, 12.012], [7.804, 7.44, 23.876], [9.458, 9.315, 18.182], [6.055, 6.295, 23.447], [8.003, 8.024, 18.53], [4.304, 2.193, 23.875], [0.806, 8.887, 22.357], [0.648, 2.682, 18.135], [5.543, 2.087, 15.287], [2.557, 2.519, 22.06], [9.556, 7.772, 22.065], [7.806, 8.886, 22.356], [9.555, 10.299, 21.875], [6.069, 5.36, 19.766], [6.055, 7.772, 22.064], [2.555, 10.3, 21.873], [9.555, 6.294, 23.447], [9.554, 1.052, 23.456], [2.556, 6.295, 23.447], [0.84, 9.556, 20.256], [9.702, 5.353, 19.782], [0.806, 2.195, 23.872], [7.69, 2.867, 18.358], [6.055, 1.048, 23.454], [2.536, 4.069, 18.297], [9.606, 10.398, 19.749], [4.686, 2.442, 16.953], [4.181, 1.093, 20.37], [0.61, 3.783, 20.07], [2.341, 5.302, 14.152], [6.862, 7.167, 17.134], [9.555, 2.52, 22.062], [4.31, 10.251, 23.829], [4.39, 6.379, 19.665], [4.307, 4.999, 23.817], [4.396, 3.875, 20.165], [1.75, 3.108, 16.278], [9.408, 1.753, 19.051], [6.326, 5.567, 15.868], [9.557, 5.047, 21.86], [6.054, 2.52, 22.061], [7.804, 3.634, 22.343], [2.556, 7.773, 22.065], [6.504, 9.387, 17.969], [4.044, 2.369, 18.827], [2.556, 1.05, 23.455], [7.786, 9.413, 20.212], [0.806, 7.44, 23.876], [3.847, 9.835, 16.623], [0.695, 1.276, 14.052], [0.627, 5.503, 16.192], [2.06, 1.643, 15.204], [6.621, 8.736, 15.919], [6.221, 7.352, 14.831], [4.202, 0.15, 18.191], [2.838, 7.706, 17.528], [1.022, 7.0, 13.29], [1.665, 6.153, 13.727], [7.468, 1.832, 16.52], [3.637, 7.905, 16.529], [8.847, 0.945, 15.674], [2.498, 4.894, 16.5], [8.154, 1.728, 12.317], [2.426, 6.53, 17.791], [8.377, 5.319, 15.807], [0.855, 6.387, 20.04], [2.457, 8.715, 18.194], [3.649, 1.968, 14.506], [5.298, 10.163, 15.566], [6.115, 3.85, 14.814], [8.528, 1.789, 14.06], [6.28, 1.747, 19.117]]}, "structure_after_r2SCAN": {"cell_angstrom": [10.5, 10.5, 29.0], "elements": "O Si Si O Si Si O O O O O O O O Si Si O Si O O Si O Si O O O O O O O O O Si Si Si Si O Si O O O O O O O O O Si Si Si O O Si O Si Si Si O O Si O Si O O O O O O O O Si O O O O Hf O Hf Hf O O Hf O O Hf O O O O O O O O O Hf O O O O Hf Hf O Hf Hf Hf O O Hf O Hf O O Hf Hf Hf O Hf O Hf Hf O Hf O O O O O O O O O O O O Hf O O Hf O O Hf Hf O O Ti O O Ti Ti O O C O C O O Ti Ti Ti O O O O O O O O O", "tags": "001111010100100111101010100001111000001110011111100001000101111000001001212112212111211222221112121212211222212222211212111111122121111222211212111111111111111111111111", "positions_angstrom": [[3.792, 8.636, 7.51], [7.759, 6.128, 5.777], [8.682, 0.976, 8.557], [4.899, 9.378, 12.173], [10.287, 8.837, 8.632], [1.86, 9.613, 10.819], [2.529, 9.743, 5.581], [4.003, 5.259, 9.682], [0.84, 8.974, 7.384], [9.666, 7.358, 8.826], [9.82, 1.981, 7.913], [0.315, 0.647, 5.893], [0.504, 9.278, 10.003], [5.934, 2.507, 5.487], [5.158, 8.145, 8.251], [5.36, 0.398, 11.825], [7.938, 3.431, 11.715], [3.188, 1.165, 8.92], [8.106, 10.117, 16.027], [5.305, 6.587, 7.869], [0.87, 1.344, 12.659], [7.894, 6.068, 7.388], [4.725, 5.29, 11.136], [7.062, 10.428, 5.441], [6.311, 3.155, 9.561], [6.581, 5.103, 5.329], [7.075, 1.338, 7.639], [5.059, 8.904, 5.204], [7.426, 7.683, 5.368], [5.036, 8.265, 9.838], [2.668, 8.269, 11.192], [4.153, 1.44, 12.103], [7.352, 4.149, 10.39], [0.003, 4.905, 5.916], [1.467, 10.311, 6.666], [2.9, 5.617, 5.71], [6.392, 8.9, 7.509], [5.436, 4.038, 5.794], [4.036, 4.028, 11.879], [4.477, 6.686, 11.912], [5.648, 0.491, 10.24], [0.161, 3.307, 5.763], [8.515, 2.015, 5.59], [6.327, 5.281, 10.923], [1.502, 10.438, 12.148], [7.897, 1.312, 9.859], [3.04, 2.483, 9.872], [9.633, 5.976, 17.182], [6.104, 1.584, 9.134], [7.073, 1.446, 6.02], [10.377, 5.223, 7.515], [4.625, 1.343, 8.218], [3.629, 8.592, 5.874], [8.566, 4.882, 9.538], [6.535, 8.962, 5.87], [9.963, 1.967, 6.293], [4.356, 5.309, 8.134], [10.203, 1.988, 16.952], [9.2, 5.596, 5.195], [3.265, 2.65, 11.49], [2.927, 10.415, 9.913], [4.289, 8.165, 11.288], [9.109, 9.946, 8.313], [1.372, 5.433, 5.242], [4.016, 4.548, 5.123], [2.956, 5.472, 7.336], [5.168, 4.098, 7.41], [2.117, 0.875, 7.74], [9.848, 1.358, 12.12], [3.246, 7.139, 5.302], [9.157, 5.873, 8.368], [6.681, 0.828, 12.64], [4.292, 7.976, 24.305], [2.371, 0.636, 16.47], [0.795, 10.791, 24.26], [5.81, 10.86, 20.112], [4.328, 9.562, 20.698], [0.794, 4.171, 22.77], [4.295, 9.422, 22.783], [9.435, 7.07, 18.39], [6.046, 5.586, 22.288], [2.596, 5.98, 20.206], [4.089, 5.745, 16.476], [6.483, 5.034, 18.351], [4.294, 4.17, 22.772], [7.729, 7.076, 20.357], [1.993, 1.955, 19.289], [6.046, 10.836, 22.298], [0.794, 5.536, 24.245], [7.792, 10.79, 24.259], [7.796, 5.537, 24.245], [2.544, 5.584, 22.289], [7.83, 4.43, 20.58], [9.581, 4.644, 18.282], [2.713, 10.703, 20.216], [7.792, 2.732, 24.301], [1.768, 2.59, 12.102], [7.792, 7.977, 24.304], [9.437, 9.843, 18.611], [6.043, 6.832, 23.875], [7.985, 8.545, 18.951], [4.292, 2.73, 24.303], [0.794, 9.424, 22.785], [0.624, 3.151, 18.473], [5.546, 2.602, 15.798], [2.545, 3.056, 22.488], [9.544, 8.31, 22.493], [7.794, 9.423, 22.784], [9.543, 10.836, 22.303], [6.055, 5.893, 20.192], [6.043, 8.309, 22.492], [2.543, 10.837, 22.301], [9.543, 6.831, 23.875], [9.542, 1.589, 23.884], [2.544, 6.832, 23.875], [0.827, 10.06, 20.679], [9.715, 5.87, 20.206], [0.794, 2.732, 24.3], [7.677, 3.392, 18.797], [6.043, 1.585, 23.882], [2.486, 4.553, 18.685], [9.6, 10.916, 20.174], [4.622, 3.011, 17.391], [4.152, 1.62, 20.808], [0.613, 4.319, 20.483], [2.179, 5.427, 14.362], [6.816, 7.661, 17.58], [9.543, 3.057, 22.49], [4.298, 10.788, 24.257], [4.372, 6.892, 20.084], [4.295, 5.536, 24.245], [4.357, 4.404, 20.589], [1.739, 3.547, 16.611], [9.407, 2.262, 19.426], [6.318, 6.061, 16.296], [9.545, 5.584, 22.288], [6.042, 3.057, 22.489], [7.793, 4.172, 22.771], [2.544, 8.31, 22.493], [6.457, 9.879, 18.413], [3.992, 2.889, 19.269], [2.544, 1.587, 23.883], [7.784, 9.939, 20.633], [0.794, 7.977, 24.304], [3.819, 10.361, 17.085], [0.904, 1.501, 14.257], [0.628, 6.014, 16.579], [2.136, 2.13, 15.466], [6.562, 9.208, 16.364], [6.183, 7.834, 15.262], [4.192, 0.712, 18.633], [2.874, 8.198, 17.916], [0.663, 6.926, 13.439], [1.407, 6.181, 13.908], [7.415, 2.317, 16.957], [3.643, 8.416, 16.899], [8.747, 1.384, 16.096], [2.462, 5.349, 16.895], [8.188, 1.887, 12.629], [2.465, 7.031, 18.196], [8.371, 5.836, 16.22], [0.854, 6.913, 20.447], [2.521, 9.226, 18.587], [3.744, 2.416, 14.815], [5.279, 10.683, 16.033], [6.134, 4.336, 15.269], [8.376, 2.08, 14.413], [6.268, 2.27, 19.544]]}, "run_times": ["melt and quench of 2 cells with the learned potential PET-MAD, 64 runs (168 atoms): 2,254 to 6,858 s each on 4 vCPUs (AMD EPYC, Intel Xeon).", "r²SCAN relaxation, 124 runs (168 atoms): 97 to 1,110 s each on 16 vCPUs (AMD EPYC, Intel Xeon).", "HSE06 single point, 4 runs (168 atoms): 434 to 783 s each on 16 vCPUs (AMD EPYC, Intel Xeon)."]}